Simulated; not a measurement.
{"formula": "Ra2LuNpO6", "space_group": "Fm-3m", "property": "refractive index and optical absorption", "method": {"name": "r²SCAN by independent particles, moved to HSE06's gap, without excitons, local fields, phonons or spin–orbit coupling", "program": "dft", "known_error": "We have no test on magnets, and in our tests on 54 other crystals with direct gaps over 1.2 eV, it missed the refractive index measured below the gap by 3% on average."}, "notes": ["Spin–orbit coupling, which is left out, splits a partly filled f shell, and may change the gap and this spectrum markedly.", "r²SCAN puts lutetium's filled 4f level too high, so it may form the valence top here or mix into it, where a real crystal's doesn't.", "The onsets share the error of HSE06's gap. We have no test on such magnets, and in our tests on four magnetic dioxides of actinides HSE06 missed the measured gap by 0.3 eV on average.", "The remaining notes are on the crystal's structure and ground state.", "Nearly all the compounds of Ra from which the hull is built are copies of like elements' compounds, so a missing competing phase is likelier than usual.", "A partly filled 5f shell has several states in r²SCAN, and a calculation can end in one that is up to 0.1 eV per atom above the lowest, with another gap and another ranking of the magnetic orders.", "The ground state's moments on neptunium are the spins alone, without the orbital moments that spin–orbit coupling brings. The real moments on neptunium, and their order, may be quite different, or they may vanish.", "r²SCAN puts the filled 5f levels of neptunium too high and the empty ones too low, so the real gap may be much wider than r²SCAN's, as it was by 1.5 to 2 eV in our tests of three dioxides.", "With spin–orbit coupling a gap in r²SCAN is usually too narrow, so it needn't be nearer the real one than the gap without.", "r²SCAN can choose the wrong magnetic order, or give one to a crystal that really has none."], "caution": "Some of these results are doubtful; see the notes after them.", "structure": {"cell": {"a": 8.717}, "sites": [["Ra", "8c", 0.25, 0.25, 0.25], ["Lu", "4a", 0, 0, 0], ["Np", "4b", 0.5, 0.5, 0.5], ["O", "24e", 0.2537, 0, 0]], "relaxed_in": "r²SCAN", "starting_structure": "a guess, made by putting other elements into another crystal's structure, with its cell estimated from like compounds, by learned potentials and a fit to DFT's volumes"}, "values": {"refractive_index_at_long_wavelengths": 2.01, "electronic_permittivity": 4.03, "refractive_index_at_589_nm": 2.05, "abbe_number": 35, "onset_of_direct_absorption_at_1_per_μm_eV": 3.48, "onset_above_band_gap_eV": 0.43, "onset_of_direct_absorption_at_10_per_μm_eV": 5.34, "direct_absorption_at_589_nm_per_μm": 0, "efficiency_of_an_ideal_solar_cell_0.5_μm_thick_by_direct_absorption_percent": 1.1}, "ground_state": {"method": "r²SCAN", "program": "dft", "energy_above_hull_meV_per_atom": 0, "magnetic_order": "antiferromagnetic"}, "notes_on_the_results": {"notes": ["Every transition is moved up by 1.98 eV, which makes the least direct gap 3.06 eV, as in HSE06. That is also its band gap, to within 0.02 eV.", "The transition across r²SCAN's least direct gap is forbidden or nearly so: its Kane energy 2|p|²/m is under 0.01 eV. The first transition at that point whose mean Kane energy is 1 eV or more lies 2.71 eV higher.", "Direct absorption that is under 1 per μm, but can still matter in a thick piece, begins at the least direct gap of 3.06 eV.", "Some polarisation reaches 1 per μm at 3.47 eV, and each has done so by 3.72 eV. But they don't all reach it at once until 5.02 eV.", "Up to 10 eV, the mean ε₂, smoothed by 0.1 eV, has peaks of 0.36 at 3.6 eV, 2.6 at 6.0 eV and 7.8 at 9.8 eV.", "Sunlight (AM1.5G) offers 1.6 mA/cm² above the band gap of 3.05 eV, of which a film 500 nm thick on a mirror, with no reflection at its front, absorbs 0.4. With only the radiative loss of a perfect absorber with that gap, a film's efficiency would be 1.1%. That is as uncertain as the absorption near the edge.", "The shift exceeds the gap that it corrects, so the strength of the absorption near the edge is uncertain. Where that absorption is strong, the index is uncertain too, even at long wavelengths. In a magnet one shift for all transitions is crude, and those within an ion's own shell, which colour many such crystals, are missing. Its magnetic order, with its orbitals, has less symmetry than the given structure, and so adds to any difference between polarisations. Domains, or warmth, would average that part out. With Np, spin–orbit coupling could lower the edge by anything from almost nothing to about 1.2 eV, and no value from this spectrum is corrected for that. If p, d or f levels of Np form a band edge, spin–orbit coupling mixes them, which can brighten a weak or forbidden transition, though not one that parity forbids, and can shrink the spread between polarisations. r²SCAN misplaces the f levels of Np, so the transitions from or to them are unreliable.", "The order of its spins splits polarisations that the given structure makes alike, so the spread of the onsets is unsure, and the birefringence may owe something to that order.", "The remaining notes are on the crystal's structure and ground state.", "In its magnetic order, a distortion strains the crystal by up to 0.4% and shifts atoms by up to 0.01 Å, which is averaged out in the structure that is given."]}, "run_times": {"this_property": ["HSE06 single point with band energies, 2 runs (20 atoms, 16 k-points, bands at 3 k-points, spin-polarised): 3.3 to 13 min each on 32 vCPUs.", "PBEsol+U single point, 2 runs (20 atoms, 16 k-points, spin-polarised): 23 to 25 s each on 4 vCPUs (Intel Xeon).", "PBEsol+U search for the lowest filling of the orbitals (20 atoms, 16 k-points, spin-polarised, light settings): 6.3 min on 4 vCPUs (Intel Xeon).", "r²SCAN single point with independent-particle optics, 2 runs (20 atoms, 108 k-points, spin-polarised): 12 s (1 k-point for the optics, 81 empty bands) and 22 min (122 empty bands, k·p interpolation between the k-points) on 16 vCPUs (AMD EPYC).", "Together these used 15 vCPU-hours."]}}